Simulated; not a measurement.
{"title": "On ScF₃(100) at its fivefold site, AlCl(CH₃)₂ hands one Cl to one Sc atom that has 1 already, and leaves with one of the surface's halogen atoms", "sort": "barrier of a ligand exchange", "process": "A model of a step in thermal atomic layer etching. Materials and reagents are varied systematically, so this pair needn't be a known or workable etch.", "equation": "F* + AlCl(CH₃)₂ → Cl* + AlF(CH₃)₂", "notation": "A star marks what is bound to the surface. Each gas is the one written molecule, though some would condense or form dimers, as those of Al and Ga do strongly.", "surface": "ScF₃(100) at its fivefold site. The reacting atom is one of the top Sc atoms, chosen for its low coordination. Before any exchange it has 5 F as neighbours, of which no F is terminal. Only paths that hand the ligand to that atom were searched. It already carries 1 Cl in place of as many of the surface's F, in the lowest form that a search with the potential and DFT's relaxations found.", "series": [{"series": "On fluorides and fluorinated surfaces, AlCl(CH₃)₂ hands one Cl to a metal atom that has 1 already, and leaves with one of the surface's halogen atoms", "what_changes": "the surface", "here": "ScF₃(100) at its fivefold site"}, {"series": "On ScF₃(100) at its fivefold site, a reagent hands one Cl to one Sc atom that has 1 already, and leaves with one of the surface's halogen atoms", "what_changes": "the reagent", "here": "AlCl(CH₃)₂"}, {"series": "On ScF₃(100) at its fivefold site, AlCl(CH₃)₂ hands one Cl after another to one Sc atom", "what_changes": "the number that the atom has already", "here": 1}], "method": {"slab": "The slab was cut from the crystal, at r²SCAN+rVV10's lattice, as a stoichiometric and nonpolar one whose ending the learned potential PET-MAD chose. Both its sides were relaxed in r²SCAN+rVV10 before its lowest atoms were held. For this record DFT relaxed all but the 35 held atoms of the slab's 120 (Sc₃₀ClF₈₉), in a periodic cell of 12.72 by 12.72 Å at 90° (1.62 nm²) that is 30 Å high.", "dft": "Plane-wave PAW DFT, with a cutoff of 570 eV (around which the plane waves fade out), the Γ point alone, Gaussian smearing of 0.02 eV and a dipole correction. Each gas is one molecule in a box, at the same cutoff. Structures were converged on r²SCAN+rVV10's own forces, to 0.03 eV/Å unless a doubt says otherwise, by our optimiser, in which a learned potential only chooses the next point. Each energy is then a single point with a search for lower electronic states, magnetic ones included. The values in HSE06-D3(BJ), rev-vdW-DF2, RPBE and ωB97M-V are such single points on r²SCAN+rVV10's structures, and not those methods' own minima or saddles. RPBE has no dispersion term, so can put a state that dispersion binds, as it does a large adsorbed molecule, far too high.", "search": "Paths were searched with the potential PET-MAD (PET-MAD-S 1.6, learned from r²SCAN without spin), with D3(BJ) added. From 16 choices of reacting atoms it relaxed 286 poses with the bonds half made, tried to climb from 58 of them to saddles, and drove the bonds from 52 other starts, and found 7 paths, repeats included. The choices were of these sorts: Al goes to a bridging F of the same Sc atom; Al goes to a terminal F that isn't bonded to that Sc atom; Al goes to a bridging F that isn't bonded to that Sc atom. 6 of the lowest paths were then tried in DFT. The record gives one that runs downhill from the gas if there is one, and otherwise the lowest, preferring those without side reactions. Each saddle has a negative curvature in DFT, and was followed down on both sides. A lower path, or another reaction altogether, may exist. Any barrier between the gas and the path's start wasn't searched for in DFT. Where a path's products lie above its saddle, it was ranked mostly by their energy in the potential. The potential also searched for deeper bound states, from about 30 starts in which the ligand had already passed.", "zero_point_terms": "They are harmonic, from the vibrations of 17 atoms at and around the reacting bonds, with all the others held. None is given for a value whose free molecule isn't wholly among those atoms.", "warnings": "The optimiser's points go through the program's interface for dynamics, which can warn of a trajectory's energy whenever the search jumps to an unrelated structure. A real change of electronic state at a given structure shows against its single point, and is then listed as a doubt."}, "known_errors": ["This sort missed our check against the temperatures at which chlorosilanes begin to exchange Cl for F on fluoride powders, which tests only an order. Over 14 cases, the path's highest point over the free reagent in r²SCAN+rVV10 put 16 of 22 like pairs (73%) in the measured order, where the mark was 75% and chance gives 50%. No other reagent or sort of surface was tested. Si(CH₃)₄, which doesn't react, lay above SiCl₄ on 5 of the 5 fluorides that have both values, where the mark was 5 of 6. No single step's measured barrier was found.", "A search with twice the effort and another seed led DFT to a highest saddle or a product over 0.1 eV lower in 8 of 28 repeated cases (by up to 1.19 eV), and to another sort of outcome in 3. On bare oxides alone, it found a lower one in 4 of 7. A finer k-mesh changed 14 cases' energies by 0.003 eV on average (0.4% of their mean size), and by at most 0.01.", "Molecules and crystals passed our check of the changes between like cases, against measured or tabulated enthalpies, which include the vibrations that these energies lack. r²SCAN+rVV10's mean errors, with their shares of the enthalpies' mean size, were 0.17 eV (5%) for 19 sublimations of halides, 0.10 eV (9%) for 13 gaseous dimers and adducts, 0.31 eV (33%) for 9 gas reactions that each exchange two to four F for Cl (half of it from InF₃ alone) and 0.33 eV (35%) for 4 reactions that form gaseous acetylacetonates. In the first two groups its values mostly lie above the enthalpies. On r²SCAN+rVV10's structures the four shares were 4, 8, 50 and 52% in HSE06-D3(BJ); 11, 10, 39 and 46% in rev-vdW-DF2; 43, 42, 41 and 53% in RPBE; 4, 5, 35 and 24% in ωB97M-V.", "Energies are electronic ones, extrapolated to no smearing, with no zero-point, thermal or entropy terms and no spin–orbit coupling. They hold for this slab and coverage, and the slab's size wasn't varied for this case."], "doubts": ["Some of these results are doubtful; see the notes after them."], "reacting_bonds": {"site_and_mechanism": "Al goes to a bridging F of the same Sc atom", "bonds_to_form": ["Cl122–Sc23", "Al121–F97"], "bonds_to_break": ["Al121–Cl122"], "bonds_free_to_break_or_stay": ["F97–Sc22", "F97–Sc23"]}, "outcome": "Two saddles were found on the path. This path's largest rise is from the adsorbed complex to the products apart. Off this path, a larger rise is the leaving molecule's desorption (with any later settling of the surface), after the exchange, from the most strongly bound state that a separate search found.", "values": [{"quantity": "barrier, for a part of the step, with further reactions"}, {"quantity": "saddle's energy from the gas, for a part of the step, with further reactions"}, {"quantity": "reverse barrier, for a part of the step, with further reactions"}, {"quantity": "largest rise", "definition": "Each method's own largest rise from one state to a later one, between the reactants and the products, among the path's states that it calculated. In r²SCAN+rVV10 it's from the adsorbed complex to the products apart.", "eV": {"r²SCAN+rVV10": 2.38, "HSE06-D3(BJ)": 2.37, "rev-vdW-DF2": 2.1, "RPBE": 1.77, "ωB97M-V": 2.41}, "agreement": "The slab's 4 methods with dispersion span 0.31 eV, or 13% of r²SCAN+rVV10's value."}, {"quantity": "adsorption energy", "definition": "The energy of the adsorbed complex less that of the reactants apart. It's negative where the gas binds. That state is a chemically bound adduct, with Al121–F113 formed. Only places near the reacting sites were searched.", "eV": {"r²SCAN+rVV10": -2.24, "HSE06-D3(BJ)": -2.21, "rev-vdW-DF2": -1.91, "RPBE": -1.1, "ωB97M-V": -2.23}, "agreement": "The slab's 4 methods with dispersion agree on the sign, and span 0.33 eV, or 15% of r²SCAN+rVV10's value. RPBE, without dispersion, has the same sign as r²SCAN+rVV10."}, {"quantity": "reaction energy", "definition": "The energy of the products apart less that of the reactants apart. It's negative where the step releases energy. The surface after was relaxed from this path's end, and may not be in its lowest form.", "eV": {"r²SCAN+rVV10": 0.14, "HSE06-D3(BJ)": 0.15, "rev-vdW-DF2": 0.19, "RPBE": 0.48, "ωB97M-V": 0.18}, "agreement": "The slab's 4 methods with dispersion agree on the sign, and span 0.05 eV, or 36% of r²SCAN+rVV10's value. RPBE, without dispersion, has the same sign as r²SCAN+rVV10."}, {"quantity": "reaction energy before anything leaves", "definition": "The energy of the path's end less that of the reactants apart.", "eV": {"r²SCAN+rVV10": -1.76, "HSE06-D3(BJ)": -1.39, "rev-vdW-DF2": -1.12, "RPBE": 0.52, "ωB97M-V": -1.7}, "agreement": "The slab's 4 methods with dispersion agree on the sign, and span 0.64 eV, or 36% of r²SCAN+rVV10's value. RPBE, without dispersion, has the opposite sign to r²SCAN+rVV10."}, {"quantity": "desorption energy of what leaves", "definition": "The energy of the products apart less that of the path's end. It includes the surface's relaxation afterwards, and no barrier to it was searched for.", "eV": {"r²SCAN+rVV10": 1.9, "HSE06-D3(BJ)": 1.54, "rev-vdW-DF2": 1.31, "RPBE": -0.04, "ωB97M-V": 1.87}, "agreement": "The slab's 4 methods with dispersion agree on the sign, and span 0.59 eV, or 31% of r²SCAN+rVV10's value. RPBE, without dispersion, has the opposite sign to r²SCAN+rVV10."}, {"quantity": "reaction energy once the surface has settled", "definition": "The same equation's energy, with the surface after in the lowest form that a separate search found for the ligand on that atom. It was relaxed by DFT, at a cutoff of 570 eV throughout, and no path to it was calculated. This record's doubts don't cover that form.", "eV": {"r²SCAN+rVV10": -0.15, "rev-vdW-DF2": -0.01, "RPBE": 0.41, "HSE06-D3(BJ)": -0.05, "ωB97M-V": -0.15}, "agreement": "The slab's 4 methods with dispersion agree on the sign, and span 0.14 eV, or 93% of r²SCAN+rVV10's value. RPBE, without dispersion, has the opposite sign to r²SCAN+rVV10."}, {"quantity": "energy of the deepest bound state that a separate search found", "definition": "From the reactants apart. The potential proposed it, and DFT relaxed it. The way into it wasn't calculated. In it the exchange is done, and the molecule that is to leave is still adsorbed. It has the bonds Sc22–Cl122 2.55, Sc23–Cl122 2.50, Sc29–F97 2.03, F97–Al121 1.79, F114–Al121 1.82, Al121–C123 1.95 and Al121–C127 1.93 Å.", "eV": {"r²SCAN+rVV10": -2.5, "HSE06-D3(BJ)": -2.42, "rev-vdW-DF2": -2.08, "RPBE": -1.05, "ωB97M-V": -2.45}, "agreement": "The slab's 4 methods with dispersion agree on the sign, and span 0.42 eV, or 17% of r²SCAN+rVV10's value. RPBE, without dispersion, has the same sign as r²SCAN+rVV10."}, {"quantity": "rise from that state", "definition": "The energy of the leaving gas and the surface after the step, less that state's. It is the leaving molecule's desorption (with any later settling of the surface), after the exchange, from the most strongly bound state that a separate search found. It matters only if the molecule reaches that state. The other values count from the path's own states.", "eV": {"r²SCAN+rVV10": 2.64, "HSE06-D3(BJ)": 2.57, "rev-vdW-DF2": 2.27, "RPBE": 1.52, "ωB97M-V": 2.63}, "agreement": "The slab's 4 methods with dispersion span 0.37 eV, or 14% of r²SCAN+rVV10's value."}], "notes": ["Where two minima follow each other on the path, the saddle between them wasn't located. They can differ in conformation or in bonding.", "The potential also found a route to the products apart with no saddle, whose top it puts at -0.2 eV, so the gas may be able to leave without crossing this one.", "No rate is given, since the barrier or the vibrations that were calculated don't support one."], "states": {"about": "All of these are r²SCAN+rVV10's, unless a key names another method. An atom's number is its place in the cell, and a bonded neighbour is any atom within about 1.3 times the sum of the covalent radii, which at a saddle can be a mere contact. Energies count from the surface before the step, with any arriving gas far away. An imaginary wavenumber is from DFT's curvature along a direction that the optimiser's model gave, so its size is a lower limit. A slab's gap and edges are those of the whole thin slab at its k-points, surface states and underside included, so they aren't the material's own. Where a molecule has no bound empty level, its LUMO is a state of its box. The dipole is the whole cell's, and is positive where its positive end is on top.", "in_order": [{"state": "the surface before the step", "is": "a minimum", "lengths_Å": {"F97–Sc22": 2.07, "F97–Sc23": 2.05}, "bonded_neighbours_Å": {"Sc22": "F110 1.83, F91 2.07, F97 2.07, F96 2.08, F95 2.14, F67 2.14", "Sc23": "F70 1.98, F98 2.00, F92 2.00, F97 2.05, F99 2.08, Cl120 2.66", "F97": "Sc23 2.05, Sc22 2.07"}, "bader_charges_e": {"Sc22": 2.25, "Sc23": 2.26, "F97": -0.77}, "gap_eV": {"r²SCAN+rVV10": 4.98, "HSE06-D3(BJ)": 6.32}, "band_edges_from_the_vacuum_eV": {"r²SCAN+rVV10": {"highest_filled": -8.9, "lowest_empty": -3.91}, "HSE06-D3(BJ)": {"highest_filled": -9.6, "lowest_empty": -3.28}}, "dipole_e_Å": 0.19}, {"state": "the arriving gas", "is": "a molecule of AlC₂H₆Cl", "lengths_Å": {"Al121–Cl122": 2.11}, "bonded_neighbours_Å": {"Al121": "C127 1.94, C123 1.94, Cl122 2.11", "Cl122": "Al121 2.11"}, "bader_charges_e": {"Al121": 2.36, "Cl122": -0.85}, "homo_lumo_gap_eV": {"r²SCAN+rVV10": 5.82, "HSE06-D3(BJ)": 6.49}}, {"state": "the adsorbed complex", "is": "a minimum off the path, the lowest that was found with the gas whole, which may lie at another site", "energy_eV": -2.24, "lengths_Å": {"Al121–Cl122": 2.3, "Al121–F113": 1.8, "Cl122–Sc27": 2.55}, "bonded_neighbours_Å": {"Sc27": "F105 1.99, F82 1.99, F104 2.00, F111 2.05, F106 2.06, Cl122 2.55", "F113": "Al121 1.80, Sc28 2.01", "Al121": "F113 1.80, C123 1.93, C127 1.96, Cl122 2.30", "Cl122": "Al121 2.30, Sc27 2.55"}, "bader_charges_e": {"Sc27": 2.26, "F113": -0.85, "Al121": 2.44, "Cl122": -0.79, "sum over the atoms from the gas": 0.12}, "gap_eV": {"r²SCAN+rVV10": 3.36, "HSE06-D3(BJ)": 4.65}, "dipole_e_Å": 0.33, "other_bonds_since_the_reactants": "Sc27–Cl122 and F113–Al121 formed"}, {"state": "the path's start", "is": "a minimum", "energy_eV": -2.17, "lengths_Å": {"Cl122–Sc23": 2.4, "Al121–F97": 3.8, "Al121–Cl122": 2.73, "F97–Sc22": 1.98, "F97–Sc23": 2.07}, "other_bonds_since_the_reactants": "Sc25–C123, Sc25–H124, Sc25–H126, F110–Al121 and F112–Al121 formed, and Sc23–Cl120 parted"}, {"state": "intermediate 1", "is": "a minimum", "energy_eV": -1.49, "lengths_Å": {"Cl122–Sc23": 2.31, "Al121–F97": 1.96, "Al121–Cl122": 3.45, "F97–Sc22": 2.26, "F97–Sc23": 2.33}, "other_bonds_since_the_reactants": "Sc25–C123, F110–Al121 and F112–Al121 formed, and Sc23–Cl120 parted"}, {"state": "saddle 1", "is": "a saddle", "energy_eV": -1.26, "lengths_Å": {"Cl122–Sc23": 2.34, "Al121–F97": 1.88, "Al121–Cl122": 3.28, "F97–Sc22": 2.18, "F97–Sc23": 2.73}, "angles_deg": {"Al121–Cl122–Sc23": 89, "F97–Sc23–Cl122": 68, "Cl122–Al121–F97": 60, "Sc22–F97–Al121": 103, "Sc23–F97–Al121": 119}, "imaginary_wavenumber_per_cm": 39, "bonded_neighbours_Å": {"Sc22": "F110 1.96, F95 2.01, F96 2.03, F67 2.04, F91 2.10, F97 2.18", "Sc23": "F99 1.96, F70 1.99, F92 2.04, F98 2.05, Cl122 2.34", "F97": "Al121 1.88, Sc22 2.18", "Al121": "F97 1.88, F112 1.92, F110 1.96, C127 1.94, C123 2.05", "Cl122": "Sc23 2.34"}, "bader_charges_e": {"Sc22": 2.28, "Sc23": 2.19, "F97": -0.88, "Al121": 2.5, "Cl122": -0.67}, "gap_eV": {"r²SCAN+rVV10": 3.26, "HSE06-D3(BJ)": 4.56}, "dipole_e_Å": 0.2, "other_bonds_since_the_reactants": "Sc25–C123, F110–Al121 and F112–Al121 formed, and Sc23–Cl120 parted"}, {"state": "intermediate 2", "is": "a minimum", "energy_eV": -1.41, "lengths_Å": {"Cl122–Sc23": 2.41, "Al121–F97": 1.82, "Al121–Cl122": 3.31, "F97–Sc22": 2.35, "F97–Sc23": 3.5}, "other_bonds_since_the_reactants": "Sc22–Cl122, Sc25–F97, Sc25–C123, F110–Al121 and F112–Al121 formed, and Sc23–Cl120 parted"}, {"state": "saddle 2", "is": "a saddle", "energy_eV": -1.36, "lengths_Å": {"Cl122–Sc23": 2.44, "Al121–F97": 1.82, "Al121–Cl122": 3.31, "F97–Sc22": 2.38, "F97–Sc23": 3.56}, "angles_deg": {"Al121–Cl122–Sc23": 99, "F97–Sc23–Cl122": 54, "Cl122–Al121–F97": 61, "Sc22–F97–Al121": 101, "Sc23–F97–Al121": 105}, "imaginary_wavenumber_per_cm": 29, "bonded_neighbours_Å": {"Sc22": "F110 1.98, F96 2.02, F95 2.03, F67 2.06, F91 2.20, F97 2.38, Cl122 2.64", "Sc23": "F70 1.92, F99 1.95, F92 2.01, F98 2.01, Cl122 2.44", "F97": "Al121 1.82, Sc25 2.36, Sc22 2.38", "Al121": "F97 1.82, F112 1.97, F110 1.97, C127 1.94, C123 2.01", "Cl122": "Sc23 2.44, Sc22 2.64"}, "bader_charges_e": {"Sc22": 2.26, "Sc23": 2.22, "F97": -0.88, "Al121": 2.5, "Cl122": -0.69}, "gap_eV": {"r²SCAN+rVV10": 3.47, "HSE06-D3(BJ)": 4.8}, "dipole_e_Å": 0.33, "other_bonds_since_the_reactants": "Sc25–F97, Sc25–C123, F110–Al121 and F112–Al121 formed, and Sc23–Cl120 parted"}, {"state": "the path's end", "is": "a minimum", "energy_eV": -1.76, "lengths_Å": {"Cl122–Sc23": 2.5, "Al121–F97": 1.82, "Al121–Cl122": 3.33, "F97–Sc22": 2.38, "F97–Sc23": 3.78}, "bonded_neighbours_Å": {"Sc22": "F110 1.98, F96 2.05, F67 2.05, F95 2.06, F91 2.19, F97 2.38, Cl122 2.61", "Sc23": "F70 1.98, F92 2.02, F99 2.02, F98 2.03, Cl122 2.50, Cl120 2.58", "F97": "Al121 1.82, Sc25 2.35, Sc22 2.38", "Al121": "F97 1.82, F112 1.95, F110 1.97, C127 1.94, C123 2.02", "Cl122": "Sc23 2.50, Sc22 2.61"}, "bader_charges_e": {"Sc22": 2.26, "Sc23": 2.21, "F97": -0.88, "Al121": 2.5, "Cl122": -0.7}, "gap_eV": {"r²SCAN+rVV10": 3.5, "HSE06-D3(BJ)": 4.84}, "dipole_e_Å": 0.56, "other_bonds_since_the_reactants": "Sc22–Cl122, Sc25–F97, Sc25–C123, F110–Al121 and F112–Al121 formed"}, {"state": "the surface after the step", "is": "a minimum", "lengths_Å": {"Cl122–Sc23": 2.5}, "bonded_neighbours_Å": {"Sc22": "F110 1.84, F95 2.06, F91 2.06, F96 2.08, F67 2.13, Cl122 2.53", "Sc23": "F70 1.99, F98 2.00, F92 2.00, F99 2.04, Cl122 2.50, Cl120 2.60", "Cl122": "Sc23 2.50, Sc22 2.53"}, "bader_charges_e": {"Sc22": 2.22, "Sc23": 2.21, "Cl122": -0.71}, "gap_eV": {"r²SCAN+rVV10": 4.97, "HSE06-D3(BJ)": 6.31}, "band_edges_from_the_vacuum_eV": {"r²SCAN+rVV10": {"highest_filled": -8.91, "lowest_empty": -3.93}, "HSE06-D3(BJ)": {"highest_filled": -9.61, "lowest_empty": -3.29}}, "dipole_e_Å": 0.18, "other_bonds_since_the_reactants": "Sc22–Cl122 formed"}, {"state": "the leaving gas", "is": "a molecule of AlC₂H₆F", "lengths_Å": {"Al121–F97": 1.66}, "bonded_neighbours_Å": {"F97": "Al121 1.66", "Al121": "F97 1.66, C127 1.94, C123 1.94"}, "bader_charges_e": {"F97": -0.89, "Al121": 2.41}, "homo_lumo_gap_eV": {"r²SCAN+rVV10": 6.15, "HSE06-D3(BJ)": 6.69}}]}, "structures": {"about": "Positions in Å of the reacting groups and the atoms that hold them, with the vacuum along +z. The minima and saddles are r²SCAN+rVV10's. The slab is periodic in its plane, so two bonded atoms may be printed a cell apart.", "the path's start": "Sc22 10.11 5.02 16.18; Sc23 8.91 1.25 16.00; Sc25 6.37 6.36 15.92; F67 10.51 5.24 14.21; F70 8.92 1.15 13.98; F91 12.09 4.42 16.42; F92 10.82 0.62 16.05; F95 10.78 6.96 16.44; F96 8.29 5.75 15.67; F97 9.61 3.17 15.69; F98 6.96 1.87 15.71; F99 8.29 -0.66 16.11; F110 9.06 4.65 17.89; F112 6.10 3.20 17.89; Cl120 7.48 -2.69 18.63; Al121 7.46 4.19 18.65; Cl122 8.67 1.75 18.33; C123 6.58 6.01 18.33; H124 5.52 6.10 18.04; H125 6.49 6.24 19.40; H126 7.14 6.89 18.00; C127 7.62 3.84 20.55; H128 7.09 2.93 20.83; H129 8.66 3.68 20.83; H130 7.23 4.65 21.17", "saddle 1": "Sc22 10.05 5.12 16.23; Sc23 8.94 1.11 15.93; Sc25 6.37 6.32 15.90; F67 10.21 4.73 14.23; F70 8.94 1.66 14.01; F91 12.00 4.36 16.31; F92 10.82 0.43 15.48; F95 10.93 6.93 16.24; F96 8.40 6.15 15.64; F97 8.39 3.73 16.48; F98 6.93 1.53 15.89; F99 8.40 -0.76 16.10; F110 9.41 5.19 18.07; F112 6.15 3.16 17.77; Cl120 7.48 -2.67 18.64; Al121 7.73 4.18 18.17; Cl122 9.99 1.83 17.90; C123 6.68 5.94 18.21; H124 5.59 5.99 18.07; H125 6.74 5.92 19.31; H126 7.12 6.93 18.01; C127 7.97 3.40 19.93; H128 7.84 2.32 19.94; H129 8.96 3.61 20.35; H130 7.23 3.81 20.63", "saddle 2": "Sc22 9.97 5.26 16.27; Sc23 8.86 1.06 15.80; Sc25 6.47 6.30 15.94; F67 10.13 4.82 14.26; F70 8.92 1.64 13.97; F91 12.09 4.67 16.24; F92 10.69 0.23 15.77; F95 10.94 7.05 16.43; F96 8.52 6.50 15.59; F97 7.76 4.39 16.42; F98 6.99 1.75 16.06; F99 8.18 -0.75 15.53; F110 9.18 5.43 18.07; F112 5.87 3.37 17.85; Cl120 7.81 -1.85 18.43; Al121 7.48 4.45 18.22; Cl122 10.07 2.75 17.07; C123 6.38 6.13 18.40; H124 5.33 6.23 18.11; H125 6.29 5.96 19.49; H126 6.85 7.12 18.36; C127 7.98 3.33 19.72; H128 7.99 2.27 19.47; H129 8.97 3.57 20.13; H130 7.25 3.44 20.53", "the path's end": "Sc22 9.98 5.25 16.26; Sc23 8.76 0.82 15.85; Sc25 6.50 6.35 15.96; F67 10.16 4.89 14.25; F70 8.90 1.51 14.00; F91 12.10 4.68 16.28; F92 10.65 0.10 15.76; F95 10.94 7.06 16.46; F96 8.54 6.55 15.64; F97 7.76 4.42 16.40; F98 6.95 1.72 15.98; F99 8.10 -0.86 14.93; F110 9.21 5.38 18.08; F112 5.91 3.35 17.85; Cl120 8.19 -0.80 17.78; Al121 7.50 4.42 18.21; Cl122 10.03 2.71 16.87; C123 6.42 6.11 18.43; H124 5.36 6.21 18.14; H125 6.33 5.93 19.51; H126 6.89 7.09 18.39; C127 8.03 3.26 19.68; H128 8.05 2.21 19.38; H129 9.01 3.50 20.09; H130 7.30 3.33 20.49", "the deeper bound state": "Sc22 10.23 5.23 16.31; Sc23 8.73 0.85 15.89; Sc29 13.96 3.75 16.00; F67 10.02 4.88 14.22; F70 8.91 1.50 14.03; F91 12.11 4.52 16.01; F92 10.69 0.28 15.87; F95 10.78 7.12 15.62; F96 8.24 5.82 16.20; F97 13.72 3.15 17.93; F98 6.92 1.63 16.02; F99 8.14 -0.87 14.97; F110 10.49 5.90 18.00; F114 12.65 0.67 18.00; Cl120 8.20 -0.83 17.81; Al121 13.48 1.84 19.12; Cl122 9.55 2.89 17.07; C123 15.22 1.01 19.42; H124 15.71 0.77 18.47; H125 15.91 1.65 19.97; H126 15.13 0.08 19.99; C127 12.18 2.43 20.43; H128 12.63 3.07 21.19; H129 11.38 3.01 19.96; H130 11.71 1.59 20.95"}, "notes_on_the_results": {"doubts": ["Al121–Cl122 parted between the path's start and intermediate 1, where no saddle was located, so the saddles given are those of other parts of the step.", "Intermediate 1 lies 0.69 eV above the path's start. No path up to it was converged, so a higher saddle may lie there.", "By the path's start, Sc23–Cl120 parted too. The equation doesn't show that, and the energies include it.", "The path starts where Sc23–Cl120 parted already. No path up to there was converged, so a higher saddle may come first.", "DFT also converged a saddle 0.20 eV lower, on a proposed path that it didn't follow. That may belong to only a part of the step or lead to a poorer product, or the barrier may be that much lower.", "This path leaves the surface 0.29 eV above its lowest form, so its reaction energy, and any rise to its products, overstate what the exchange has to cost."]}, "run_times": ["search for low forms with the learned potential PET-MAD and D3(BJ), 4 runs (116 to 120 atoms): 970 to 2,608 s each on 16 vCPUs (AMD EPYC, Intel Xeon).", "r²SCAN+rVV10 relaxation, with the learned potential PET-MAD choosing the steps, 16 runs (120 to 130 atoms): 57 to 369 s each on 16 vCPUs (AMD EPYC, AMD EPYC 9755, Intel Xeon, Intel Xeon Platinum 8488C).", "r²SCAN+rVV10 single point, with a search for lower electronic states, 22 runs (120 to 130 atoms): 88 to 323 s each on 16 vCPUs (AMD EPYC, AMD EPYC 9755, Intel Xeon, Intel Xeon 6975P-C).", "search for a molecule's low forms with the learned potential OrbMol-v2, 2 runs (10 atoms): 18 to 21 s each on 8 vCPUs (AMD EPYC).", "search for the step's paths with the learned potential PET-MAD and D3(BJ) (130 atoms): 11,425 s on 16 vCPUs (AMD EPYC).", "r²SCAN+rVV10 relaxation of a molecule in the DFT code, with the learned potential PET-MAD choosing the steps, 3 runs (10 atoms): 19 to 27 s each on 8 vCPUs (AMD EPYC, AMD EPYC 9755).", "r²SCAN+rVV10 single point of a molecule in the DFT code, with a search for lower electronic states, 5 runs (10 atoms): 26 to 54 s each on 8 vCPUs (AMD EPYC, AMD EPYC 9755).", "r²SCAN+rVV10 search for saddles and their ends in the DFT code, with the learned potential PET-MAD choosing the steps, 3 runs (130 atoms): 699 to 3,933 s each on 16 vCPUs (AMD EPYC, Intel Xeon Platinum 8488C).", "rev-vdW-DF2 single point of a molecule in the DFT code, with a search for lower electronic states, 4 runs (10 atoms): 18 to 37 s each on 8 vCPUs (AMD EPYC, AMD EPYC 9755).", "RPBE single point of a molecule in the DFT code, with a search for lower electronic states, 4 runs (10 atoms): 11 to 16 s each on 8 vCPUs (AMD EPYC, AMD EPYC 9755).", "HSE06-D3(BJ) single point of a molecule in the DFT code, with a search for lower electronic states, 4 runs (10 atoms): 29 to 38 s each on 8 vCPUs (AMD EPYC, AMD EPYC 9755).", "ωB97M-V single point of a molecule in the DFT code, with a search for lower electronic states, 2 runs (10 atoms): 50 to 100 s each on 8 vCPUs (AMD EPYC, AMD EPYC 9755).", "rev-vdW-DF2 single point, with a search for lower electronic states, 5 runs (120 to 130 atoms): 55 to 190 s each on 16 vCPUs (AMD EPYC, AMD EPYC 9755).", "RPBE single point, with a search for lower electronic states, 5 runs (120 to 130 atoms): 38 to 85 s each on 16 vCPUs (AMD EPYC, AMD EPYC 9755, Intel Xeon, Intel Xeon 6975P-C).", "HSE06-D3(BJ) single point, with a search for lower electronic states, 4 runs (120 to 130 atoms): 22 to 31 s each on one H100.", "ωB97M-V single point, with a search for lower electronic states, 3 runs (120 to 130 atoms): 55 to 60 s each on one H100.", "rev-vdW-DF2 single points on 5 structures in the DFT code, with a search for lower electronic states (130 atoms): 367 s on 16 vCPUs (AMD EPYC).", "RPBE single points on 5 structures in the DFT code, with a search for lower electronic states (130 atoms): 414 s on 16 vCPUs (AMD EPYC 9755).", "HSE06-D3(BJ) single points on 5 structures in the DFT code, with a search for lower electronic states (130 atoms): 112 s on one H100.", "ωB97M-V single points on 5 structures in the DFT code, with a search for lower electronic states (130 atoms): 247 s on one H100.", "r²SCAN+rVV10 force constants by finite differences in the DFT code, 6 runs (120 to 130 atoms): 923 to 2,581 s each on 16 vCPUs (AMD EPYC, AMD EPYC 9755, Intel Xeon).", "r²SCAN+rVV10 force constants by finite differences in the DFT code, 2 runs (10 atoms): 108 to 155 s each on 8 vCPUs (AMD EPYC, AMD EPYC 9755).", "search for bound states with the learned potential PET-MAD and D3(BJ) (130 atoms): 303 s on 16 vCPUs (AMD EPYC).", "search for low forms with the learned potential PET-MAD and D3(BJ), 2 runs (116 to 120 atoms): 1,873 to 3,007 s each on 32 vCPUs (AMD EPYC).", "ωB97M-V single point, with a search for lower electronic states, 2 runs (120 atoms): 54 to 58 s each on one H200.", "HSE06-D3(BJ) single point, with a search for lower electronic states (120 atoms): 16 s on one H200.", "r²SCAN+rVV10 relaxation of a molecule in the DFT code, with the learned potential OrbMol-v2 choosing the steps, 2 runs (10 atoms): 19 to 28 s each on 16 vCPUs (AMD EPYC).", "a run of the DFT code that needed more memory, 2 runs (10 atoms): 33 to 49 s each on 8 vCPUs (AMD EPYC).", "ωB97M-V single point of a molecule in the DFT code, with a search for lower electronic states, 2 runs (10 atoms): 17 to 19 s each on one H200."]}